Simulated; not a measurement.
{"formula": "BaSb2O6", "space_group": "P-31m", "property": "point defect", "of": {"defect": "Cl on O's site"}, "method": {"name": "r²SCAN supercell at one k-point, searched from several starting structures in PBEsol, corrected for its size, and set against HSE06's band edges", "program": "VASP 6.6.1, with our DFT code for the band edges and the permittivity, and pydefect 0.10.1 for the correction", "known_error": "Twenty donors' levels were 0.15 eV from measured ones on average, but the seven deeper than 0.1 eV were 0.4 off and the worst 1.4; formation energies were 0.5 eV off for Schottky and Frenkel pairs, nearly all in halides, and a like calculation of neutral oxygen vacancies was 0.8 eV off."}, "notes": ["Charges from +1 to −1 were calculated, in a supercell of 72 atoms whose images lie 10.6 Å apart. There, at one mean-value k-point, away from Γ, VASP relaxed eleven defect structures with PBEsol, and then, with r²SCAN, the best at each charge that the defect held. A relaxation stops, often at its first step in the second functional, once it is predicted to gain under 4 meV more in the first or 8 meV in the second, and that gain is counted. One that runs out of steps may have up to 50 meV left. The size correction (after Kumagai and Oba) uses a static permittivity of 7.7 to 10.1 by axis.", "The remaining notes are on the crystal's structure and ground state.", "The gap in r²SCAN is typically 20 to 30% too narrow, by our tests."], "caution": "Some of these results are doubtful; see the notes after them.", "structure": {"cell": {"a": 5.323, "c": 5.808}, "sites": [["Ba", "1a", 0, 0, 0], ["Sb", "2d", "1/3", "2/3", 0.5], ["O", "6k", 0.3851, 0, 0.6928]], "relaxed_in": "r²SCAN", "starting_structure": "a measured one from the Crystallography Open Database"}, "values": {"host_band_gap_eV": 4.83, "stable_charges": null, "transition_levels": [{"charges": "+1/0", "above_valence_band_eV": null, "below_conduction_band_eV": null}, {"charges": "0/-1", "above_valence_band_eV": null, "below_conduction_band_eV": null}], "formation_energy_with_fermi_level_at_valence_band_top_eV": {"+1": -1.44, "0": null, "-1": 6.96}, "formation_energy_with_fermi_level_in_mid_gap_eV": 0.98, "growth_for_these_energies": {"favours_the_defect": "most", "chemical_potentials_from_elements_at_0_K_eV": {"Cl": -1.2, "O": -1.62}, "in_equilibrium_with": ["solid BaCl₂ from the Materials Project", "solid SbO₂ from the Materials Project"]}, "unpaired_electrons": {"+1": 0, "0": 1, "-1": 0}}, "ground_state": {"method": "r²SCAN", "program": "our DFT code", "energy_above_hull_meV_per_atom": 0, "magnetic_order": "none"}, "notes_on_the_results": {"notes": ["Aligned by the mean electrostatic potential, HSE06's valence-band top lies 0.80 eV below r²SCAN's, and its conduction-band bottom 0.31 eV above r²SCAN's, whose gap is 3.72 eV with the supercell's settings. These values leave out spin–orbit coupling, which hardly changes the ground state's gap. Unless it is said below, a deep level stays put while those edges move, so its depth changes by that edge's shift.", "The charges' crossing (+1/−1) lies 4.20 eV above the valence-band top.", "At a charge of +1, it has 2 Sb at 2.57 Å, 5 O at 2.93 to 3.07 Å and 2 Ba at 2.97 to 3.39 Å, where O had 2 Sb at 2.00 Å, 5 O at 2.55 to 2.86 Å and 1 Ba at 2.72 Å, and lies 0.7 Å off the site. At a charge of −1, it has 2 Sb at 2.58 to 3.20 Å, 4 O at 2.69 to 2.95 Å and 2 Ba at 2.97 to 3.27 Å, where O had 2 Sb at 2.00 Å, 1 Ba at 2.72 Å and 2 O at 2.86 Å, and lies 1.5 Å off the site. At a charge of 0 the defect has the localised electron. 33% of its orbital is on one Sb, with 48% in all on four O and 10% on one Cl nearby. The Sb's 5 bonds to O, of 1.95 to 1.97 Å, lengthen by between 0.03 and 0.11 Å, and its bond to Cl, of 2.57 Å, lengthens by 0.31 Å.", "The following capture's numbers are only for information, and aren't settled, since the energy of one of its two charges isn't. At a charge of 0 the defect can capture a hole from the valence-band top, which frees 3.59 eV. The atoms then move, by 4.3 amu^½ Å in mass-weighted distance, and give 1.53 eV to phonons, so the emission peaks at 2.06 eV. Of that relaxation, 0.36 eV is the correction for the cell's size, mostly for the ions' polarisation beyond it. The motion and its forces are only those within the cell. By the forces that set off that motion, the phonons' mean energy is 54 meV, and so the Huang–Rhys factor is 28. That makes the band 0.68 eV wide at half its height in the cold, and 0.77 eV at 300 K. The two states' parabolas cross 0.70 eV up, which is the classical barrier to capture without light. Any error in HSE06's gap passes into these energies.", "At a charge of 0 the electron is loosely trapped. In our tests such ones came out up to 1.1 eV deeper than in HSE06, so that charge's energy and levels aren't settled.", "These numbers aren't settled, and are only for information. The charges that came out stable are +1, 0 and −1. With the Fermi level at the valence-band top, the formation energy came out at 2.15 eV at a charge of 0. A localised carrier's energy is from an orbital of the distorted cell without it, and moves with its band edge from r²SCAN to HSE06. Counted from the valence-band top, the runs put the level (+1/0) at 3.59 eV and the level (0/−1) at 4.81 eV.", "Cl₂ and O₂ are taken as no richer than at 1000 K and 1 bar, and all else is at 0 K. With the Fermi level less than 1.44 eV above the valence-band top its energy is below zero, so it would form until it had pushed the Fermi level back.", "Only the nearest neighbours are listed, so longer bonds may be left out. HSE06 often makes so wide a gap too narrow, by a few tenths of an eV or, in the widest, by over 2 eV, so levels may lie further from one edge or both than is given, and one just inside the true gap may be missed. The edges' error also passes into the formation energies of charged states, and of those with a shallow or localised carrier.", "The remaining notes are on the crystal's structure and ground state.", "Learned potentials relaxed some other structures of this formula and put them higher, and DFT didn't calculate them, so one may still be lower."]}, "run_times": {"this_property": ["Our DFT code, r²SCAN single point (9 atoms, 81 k-points): 6 s on 4 vCPUs (AMD EPYC).", "Our DFT code, HSE06 single point with band energies (9 atoms, 4×4×4 k-mesh, bands at 2 k-points): 26 s on 16 vCPUs (AMD EPYC).", "Our DFT code, r²SCAN single point with band energies (9 atoms, 180 k-points, bands at 4 k-points): 10 s on 4 vCPUs (AMD EPYC).", "Our DFT code, r²SCAN DFPT Γ-point phonons, permittivity and Born charges with their ground state (9 atoms, 81 k-points, further k-points of its own for the field's response): 18 s on 16 vCPUs (AMD EPYC).", "pydefect, finite-size charge corrections, 13 runs: 2 to 4 s each on 4 vCPUs (AMD EPYC), summing to 44 s.", "Its runs, timed or not, include those on the perfect crystal, and any on an element, but not those behind its hull of competing phases."]}}